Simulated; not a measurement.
{"formula": "Fe3Ni6Al", "space_group": "P2_1/m", "property": "electric field gradients and quadrupole couplings", "method": {"name": "r²SCAN", "program": "our DFT code", "known_error": "In our tests on 74 crystals, none a known magnet or with a U, 83 quadrupole couplings lay typically 10% from the measured ones, but small ones can be far off, and in four salts with nearly degenerate d orbitals Fe's Mössbauer splittings were mostly 1.6 to 3 times too large."}, "notes": ["The gradients are for atoms at rest. Vzz is the tensor's principal value of largest size. A coupling is the size of eQVzz/h, for the isotope's tabulated quadrupole moment Q (Stone, IAEA, INDC(NDS)-0833, 2021). A site's number counts its element's sites in the structure's order.", "The gradients are those of the magnetic state, whose order, uneven filling of the orbitals or slight distortion can give a site a gradient or an asymmetry that the structure's symmetry forbids. Where it makes a site's atoms differ, the largest is given. An NQR line leaves out the hyperfine field of that order, which would split it.", "The remaining notes are on the crystal's structure and ground state.", "r²SCAN puts the magnetic metals Cr, Fe and Co too low in energy beside many of their compounds, so one that has been made can seem unstable, most of all where that element is among its competing phases.", "r²SCAN can give a metal moments that are too large, or that the real one lacks, and can choose the wrong order."], "caution": "Some of these results are doubtful; see the notes after them.", "structure": {"cell": {"a": 7.837, "b": 3.576, "c": 7.968, "beta": 91.05}, "sites": [["Fe", "2e", 0.0555, 0.25, 0.4013], ["Fe", "2e", 0.2495, 0.25, 0.9985], ["Fe", "2e", 0.8468, 0.25, 0.7943], ["Ni", "2e", 0.1446, 0.25, 0.7028], ["Ni", "2e", 0.3578, 0.25, 0.3023], ["Ni", "2e", 0.5505, 0.25, 0.9027], ["Ni", "2e", 0.6564, 0.25, 0.1907], ["Ni", "2e", 0.7454, 0.25, 0.4934], ["Ni", "2e", 0.9516, 0.25, 0.0999], ["Al", "2e", 0.4426, 0.25, 0.6143]], "relaxed_in": "r²SCAN", "starting_structure": "a calculated one from the Alexandria database"}, "values": {"sites": {"Fe1": {"Vzz_1e21_V_per_m2": 2.78, "asymmetry": 0.07}, "Fe2": {"Vzz_1e21_V_per_m2": -0.41, "asymmetry": 0.57}, "Fe3": {"Vzz_1e21_V_per_m2": 4.72, "asymmetry": 0.18}, "Ni1": {"Vzz_1e21_V_per_m2": 0.59, "asymmetry": 0.06, "isotope": "61Ni", "quadrupole_coupling_size_MHz": 2.31, "highest_NQR_line_MHz": 1.16}, "Ni2": {"Vzz_1e21_V_per_m2": -1.3, "asymmetry": 0.46, "isotope": "61Ni", "quadrupole_coupling_size_MHz": 5.09, "highest_NQR_line_MHz": 2.63}, "Ni3": {"Vzz_1e21_V_per_m2": 1.05, "asymmetry": 0.98, "isotope": "61Ni", "quadrupole_coupling_size_MHz": 4.1, "highest_NQR_line_MHz": 2.36}, "Ni4": {"Vzz_1e21_V_per_m2": -1.79, "asymmetry": 0.81, "isotope": "61Ni", "quadrupole_coupling_size_MHz": 7.02, "highest_NQR_line_MHz": 3.87}, "Ni5": {"Vzz_1e21_V_per_m2": 1.34, "asymmetry": 0.79, "isotope": "61Ni", "quadrupole_coupling_size_MHz": 5.26, "highest_NQR_line_MHz": 2.89}, "Ni6": {"Vzz_1e21_V_per_m2": -0.63, "asymmetry": 0.08, "isotope": "61Ni", "quadrupole_coupling_size_MHz": 2.48, "highest_NQR_line_MHz": 1.24}, "Al": {"Vzz_1e21_V_per_m2": 0.54, "asymmetry": 0.67, "Vzz_axis": "at 54° to its shortest bond (to Ni)", "isotope": "27Al", "quadrupole_coupling_size_MHz": 1.9, "highest_NQR_line_MHz": 0.531}}}, "ground_state": {"method": "r²SCAN", "program": "our DFT code", "energy_above_hull_meV_per_atom": 30, "magnetic_order": "ferromagnetic"}, "notes_on_the_results": {"notes": ["By Löwdin's projections, Al's p orbital along the axis of Vzz holds 0.88 electrons, and the two across it 0.92 each on average. These counts move charge from anions to cations, so they compare only between sites with like neighbours, and to about 0.03 electron. In our tests an imbalance of under 0.2 electron followed the gradient poorly.", "The gradient at Ni1, Ni2, Ni3, Ni4, Ni5 and Ni6 is less sure than the known error says. In our repeats of gradients over 0.3 × 10²¹ V/m² that passed our other checks, our DFT code's and VASP's sizes differed by over a quarter at 17 of 48 sites of Ni and 12 of 44 of Ir, against 4% of all others.", "At Fe1, Fe2, Fe3, Ni1, Ni2, Ni3, Ni4, Ni5 and Ni6, a coarser mesh of k-points may change the gradient by up to a quarter, or by 0.04 × 10²¹ V/m² where it is small.", "Where the asymmetry is near 1, Vzz's sign and axis say little."]}, "run_times": {"this_property": ["Our DFT code, r²SCAN single point with electric field gradients, 2 runs (20 atoms, spin-polarised): 2.9 min (840 k-points) and 3.5 min (400 k-points) on 16 vCPUs.", "Our DFT code, r²SCAN single point (20 atoms, 400 k-points, spin-polarised): 1.9 min on 16 vCPUs (AMD EPYC).", "Together these used 2.2 vCPU-hours."]}}